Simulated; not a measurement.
{"material": "amorphous SiO₂/largely crystalline HfO₂ with an oxide layer of 75% Pb and 25% Ce", "family": "dipole layers between amorphous silica and largely crystalline hafnia", "design": {"dopant": "Pb", "codopant": "Ce", "share": 25}, "added_cations_1e14_per_cm2": {"Ce": 1.81, "Pb": 5.44}, "method": "Learned potentials made this structure. NEP89 quenched the two films, and PET-MAD relaxed them, and then, with every mass set to 25 u, melted the middle of the stack at 5000 K, held it at 3200 K for 4.5 ps, cooled it to 1400 K in 9 ps and then to 100 K, and relaxed it. r²SCAN at 500 eV (PAW, Γ point, dipole correction) then relaxed it for up to 12 steps, towards 0.12 eV/Å. Atoms tagged 0 stayed where the potentials put them, and those tagged 2 moved as one body. The undoped stacks' and crystalline oxides' values were calculated beforehand in the DFT code, with the same PAW files. A threshold shift is the vacuum step of a blank, which is the same stack with a layer of HfO₂, less this stack's.", "check_against_measurements": "This method missed its check: for six elements, differences between mean shifts were 0.32 V off, where 0.25 was allowed and predicting no change gives 0.44. That supports a large change's direction, and not its size. The other quantities are unchecked. No measured shift was compared for Ce. No measured shift was compared for Pb.", "limits": "There is no silicon channel, gate metal or fixed charge, and the layer was put at the interface by hand. The potentials have no explicit long-range electrostatics. PET-MAD's energies favour large dipoles more than r²SCAN's do, so it probably exaggerates differences between layers. The slab's free faces can set its gap. The melt's height is fixed by an assumed volume for each oxide, which the added thickness mostly repeats.", "note": "This is one small glass. Its step scatters from glass to glass by 0.6 to 1.2 V, depending on the layer, so only the mean of many is a prediction. A state's shares are as the DFT code divides it among the atoms, and another division would give other shares.", "zero_of_the_shifts": "The blank only adds HfO₂ to HfO₂, which should shift nothing, yet its vacuum step lies 0.26 ± 0.05 V from that of the stack with no layer, for an unknown cause. So the zero of these shifts is unsure by about that much, and those from the blank were mostly more negative than the measured ones.", "threshold_shift_of_all_cells_V": {"mean": -0.707, "standard_error": 0.065, "cells": 122, "mean_from_the_stack_with_no_layer": -0.448}, "r2SCAN": {"vacuum_step_hafnia_less_silica_eV": -0.731, "slab_gap_eV": 1.469, "highest_filled_state_shares": {"O": 0.72, "Si": 0.01, "Hf": 0.02, "Pb": 0.24, "Ce": 0.01}, "lowest_empty_state_shares": {"O": 0.04, "Si": 0.0, "Hf": 0.0, "Pb": 0.0, "Ce": 0.96}, "threshold_shift_V": -0.608, "largest_force_left_eV_per_angstrom": 0.1, "dopants": {"Ce": {"effective_coordination_number": 4.37, "oxygen_bond_angstrom": 2.206, "share_of_its_oxygens_on_Si": 0.4, "share_of_its_oxygens_on_Hf": 0.5}, "Pb": {"effective_coordination_number": 3.72, "oxygen_bond_angstrom": 2.359, "share_of_its_oxygens_on_Si": 0.47, "share_of_its_oxygens_on_Hf": 0.47}}, "Si_O_Si_bridges": 43, "oxygens_on_one_Si": 10, "O_O_bonds": 0}, "structure_from_the_learned_potentials": {"cell_angstrom": [10.5, 10.5, 30.0], "elements": "O Si O O O O Si O O O Si O O O Si O O Si O Si O Si O O O Si O Si Si O Si Si O O O O Si O O O O O Si O O O O O Si Si Si Si O O O O O O O O Si O O Si Si Si O O Si O Si O Hf O O O Hf Hf Hf O O O Hf Hf O O O Hf Hf O O Hf O O O O Hf O O Hf Hf Hf O O O O O O Hf O Hf O O O O O Hf O Hf Hf O Hf O Hf O O O O O O Hf O Hf O O O O O Hf Hf O O O O Pb O O Pb O O Pb O Pb O Ce Pb O Pb O Ce O O", "tags": "101011110110010110111010100010111101110000100001001010100100000101101100222222211122122112121111122112221122211121212121212121212211221212111211111111111111111111", "positions_angstrom": [[5.399, 1.507, 13.076], [9.276, 6.598, 9.001], [1.397, 10.097, 10.467], [2.996, 5.014, 5.284], [7.725, 1.94, 11.524], [9.314, 7.655, 19.043], [10.478, 4.855, 12.963], [9.334, 0.336, 10.172], [1.563, 6.036, 7.015], [8.67, 6.359, 10.478], [0.158, 0.455, 11.11], [9.256, 2.443, 7.569], [2.486, 1.594, 9.009], [7.43, 10.34, 13.853], [8.118, 1.306, 7.458], [8.039, 8.238, 12.372], [4.114, 5.452, 12.382], [5.619, 5.34, 8.555], [3.566, 0.876, 11.303], [2.767, 0.34, 9.999], [7.451, 2.781, 14.037], [3.418, 9.474, 7.538], [3.189, 3.008, 13.001], [8.483, 7.932, 8.483], [3.292, 0.452, 13.909], [4.455, 5.193, 5.987], [5.246, 6.572, 5.625], [1.819, 4.564, 6.352], [6.941, 9.435, 12.578], [4.248, 5.209, 7.645], [3.784, 1.5, 12.785], [0.872, 3.47, 10.46], [1.599, 5.249, 13.058], [10.32, 4.261, 11.437], [0.328, 7.123, 8.948], [6.782, 6.042, 12.308], [8.258, 6.697, 12.006], [2.341, 4.104, 10.807], [0.644, 3.569, 8.856], [4.739, 2.2, 7.701], [10.146, 8.079, 6.574], [4.772, 8.794, 6.963], [9.611, 7.791, 17.398], [6.522, 4.073, 8.036], [7.016, 1.912, 6.424], [3.622, 9.763, 9.141], [6.17, 6.789, 8.083], [6.889, 10.12, 11.071], [5.922, 2.996, 6.945], [5.887, 7.631, 6.71], [7.783, 0.78, 10.368], [8.675, 8.676, 7.057], [10.351, 0.05, 12.61], [8.685, 10.321, 7.106], [0.742, 1.974, 11.028], [0.257, 4.085, 6.249], [2.465, 3.141, 6.873], [10.203, 3.943, 14.251], [2.119, 8.528, 7.392], [7.323, 1.287, 8.872], [10.026, 3.853, 7.702], [3.101, 0.407, 6.805], [5.366, 3.873, 5.685], [5.574, 5.183, 11.686], [0.922, 7.451, 7.454], [6.688, 2.461, 12.679], [5.901, 3.65, 11.929], [9.201, 5.213, 8.102], [2.815, 4.452, 12.324], [5.379, 5.423, 10.119], [3.167, 1.871, 7.553], [7.318, 8.254, 6.22], [9.818, 2.451, 23.186], [8.463, 9.455, 24.646], [3.212, 5.951, 24.656], [8.463, 5.95, 24.648], [9.831, 5.95, 23.179], [7.162, 4.198, 24.285], [9.831, 9.452, 23.178], [1.766, 2.478, 20.771], [4.212, 4.114, 19.013], [4.271, 0.685, 19.065], [1.916, 7.7, 24.286], [7.168, 7.701, 24.278], [9.55, 5.968, 21.043], [8.404, 0.715, 22.696], [6.013, 2.453, 24.714], [0.273, 2.462, 19.284], [8.01, 7.672, 20.623], [3.155, 4.193, 22.705], [4.316, 5.989, 20.936], [1.908, 0.703, 24.293], [10.442, 9.186, 17.375], [4.332, 9.41, 21.016], [4.046, 7.85, 18.921], [6.597, 7.668, 19.102], [5.523, 9.443, 19.285], [0.761, 2.451, 24.716], [5.684, 4.199, 22.901], [5.533, 2.422, 19.138], [2.913, 4.162, 20.545], [4.579, 5.951, 23.184], [0.435, 4.198, 22.903], [6.023, 5.956, 24.706], [9.425, 0.653, 19.104], [9.546, 2.468, 20.968], [3.167, 7.703, 22.702], [5.682, 0.705, 22.902], [4.566, 2.452, 23.193], [1.439, 0.733, 19.047], [2.928, 0.754, 20.567], [5.197, 6.068, 17.154], [6.024, 9.45, 24.708], [6.832, 0.6, 18.962], [5.694, 7.703, 22.89], [10.086, 2.456, 17.224], [7.161, 0.704, 24.285], [6.985, 2.419, 20.693], [4.578, 9.453, 23.186], [0.37, 9.537, 19.428], [3.204, 2.454, 24.674], [2.885, 7.718, 20.604], [8.405, 4.192, 22.697], [8.085, 4.177, 20.539], [0.771, 5.955, 24.71], [9.552, 9.435, 21.029], [3.212, 9.454, 24.658], [4.306, 2.445, 21.006], [0.435, 0.705, 22.902], [3.154, 0.715, 22.707], [5.541, 5.863, 19.232], [5.778, 9.537, 17.057], [1.91, 4.198, 24.292], [8.455, 2.453, 24.665], [7.009, 5.896, 20.812], [0.445, 7.702, 22.893], [7.664, 4.94, 16.136], [8.418, 7.703, 22.692], [8.09, 0.686, 20.636], [0.319, 5.916, 19.452], [6.985, 9.452, 20.832], [0.771, 9.448, 24.709], [6.712, 4.202, 18.954], [9.418, 4.313, 19.007], [9.327, 1.178, 14.165], [5.758, 2.128, 17.027], [10.394, 6.352, 17.211], [8.304, 0.368, 17.192], [1.803, 5.909, 20.854], [1.415, 4.223, 18.972], [6.64, 7.0, 15.632], [8.304, 8.053, 16.538], [3.176, 7.144, 16.923], [5.468, 8.971, 13.077], [9.58, 4.284, 16.452], [3.227, 8.714, 13.186], [3.883, 8.64, 15.315], [5.701, 3.828, 15.723], [1.372, 7.7, 19.161], [5.264, 10.352, 15.329], [1.828, 9.496, 20.866], [9.424, 6.114, 12.979]]}, "structure_after_r2SCAN": {"cell_angstrom": [10.5, 10.5, 30.0], "elements": "O Si O O O O Si O O O Si O O O Si O O Si O Si O Si O O O Si O Si Si O Si Si O O O O Si O O O O O Si O O O O O Si Si Si Si O O O O O O O O Si O O Si Si Si O O Si O Si O Hf O O O Hf Hf Hf O O O Hf Hf O O O Hf Hf O O Hf O O O O Hf O O Hf Hf Hf O O O O O O Hf O Hf O O O O O Hf O Hf Hf O Hf O Hf O O O O O O Hf O Hf O O O O O Hf Hf O O O O Pb O O Pb O O Pb O Pb O Ce Pb O Pb O Ce O O", "tags": "101011110110010110111010100010111101110000100001001010100100000101101100222222211122122112121111122112221122211121212121212121212211221212111211111111111111111111", "positions_angstrom": [[5.418, 1.42, 12.944], [9.276, 6.598, 9.001], [1.363, 10.03, 10.319], [2.996, 5.014, 5.284], [7.806, 1.767, 11.48], [9.864, 7.099, 18.548], [10.51, 4.761, 12.878], [9.309, 0.152, 10.058], [1.563, 6.036, 7.015], [8.666, 6.315, 10.458], [0.123, 0.328, 10.998], [9.256, 2.443, 7.569], [2.486, 1.594, 9.009], [7.375, 10.223, 13.765], [8.118, 1.306, 7.458], [7.967, 8.089, 12.366], [4.173, 5.259, 12.404], [5.619, 5.34, 8.555], [3.45, 0.8, 11.338], [2.736, 0.314, 9.98], [7.439, 2.804, 13.812], [3.418, 9.474, 7.538], [3.181, 2.89, 13.062], [8.483, 7.932, 8.483], [3.376, 0.362, 13.957], [4.455, 5.193, 5.987], [5.246, 6.572, 5.625], [1.819, 4.564, 6.352], [6.876, 9.302, 12.506], [4.248, 5.209, 7.645], [3.789, 1.398, 12.802], [0.881, 3.379, 10.434], [1.625, 5.161, 13.018], [10.349, 4.253, 11.334], [0.328, 7.123, 8.948], [6.84, 5.796, 12.297], [8.261, 6.565, 11.999], [2.378, 3.919, 10.822], [0.644, 3.569, 8.856], [4.739, 2.2, 7.701], [10.146, 8.079, 6.574], [4.772, 8.794, 6.963], [10.167, 7.174, 16.903], [6.522, 4.073, 8.036], [7.016, 1.912, 6.424], [3.622, 9.763, 9.141], [6.17, 6.789, 8.083], [6.868, 9.983, 10.991], [5.922, 2.996, 6.945], [5.887, 7.631, 6.71], [7.782, 0.632, 10.305], [8.675, 8.676, 7.057], [10.359, -0.123, 12.492], [8.685, 10.321, 7.106], [0.612, 1.885, 10.96], [0.257, 4.085, 6.249], [2.465, 3.141, 6.873], [10.248, 3.686, 14.021], [2.119, 8.528, 7.392], [7.323, 1.287, 8.872], [10.026, 3.853, 7.702], [3.101, 0.407, 6.805], [5.366, 3.873, 5.685], [5.592, 5.036, 11.621], [0.922, 7.451, 7.454], [6.679, 2.373, 12.495], [5.906, 3.473, 11.597], [9.201, 5.213, 8.102], [2.836, 4.313, 12.335], [5.344, 5.48, 10.107], [3.167, 1.871, 7.553], [7.318, 8.254, 6.22], [10.371, 1.825, 22.676], [9.016, 8.829, 24.137], [3.766, 5.325, 24.146], [9.016, 5.324, 24.138], [10.384, 5.324, 22.669], [7.715, 3.572, 23.775], [10.384, 8.826, 22.668], [2.31, 1.838, 20.26], [4.76, 3.476, 18.525], [4.793, 0.05, 18.53], [2.469, 7.074, 23.776], [7.721, 7.075, 23.768], [10.091, 5.373, 20.545], [8.958, 0.089, 22.186], [6.566, 1.827, 24.204], [0.815, 1.82, 18.73], [8.552, 7.048, 20.126], [3.708, 3.567, 22.195], [4.856, 5.393, 20.405], [2.462, 0.077, 23.783], [11.116, 8.486, 16.841], [4.872, 8.817, 20.538], [4.518, 7.399, 18.433], [7.119, 7.027, 18.608], [6.069, 8.83, 18.801], [1.314, 1.825, 24.206], [6.237, 3.572, 22.391], [6.058, 1.778, 18.717], [3.428, 3.531, 20.044], [5.132, 5.325, 22.674], [0.988, 3.572, 22.393], [6.576, 5.33, 24.196], [9.973, -0.034, 18.558], [10.088, 1.822, 20.427], [3.72, 7.077, 22.192], [6.236, 0.079, 22.392], [5.12, 1.826, 22.683], [1.99, 0.107, 18.517], [3.457, 0.115, 20.058], [5.511, 5.59, 16.793], [6.577, 8.823, 24.198], [7.37, 0.043, 18.46], [6.247, 7.076, 22.38], [10.56, 1.96, 16.755], [7.715, 0.078, 23.775], [7.517, 1.797, 20.248], [5.131, 8.827, 22.676], [0.908, 8.912, 18.91], [3.758, 1.828, 24.164], [3.425, 7.109, 20.12], [8.959, 3.566, 22.187], [8.611, 3.534, 20.079], [1.325, 5.328, 24.2], [10.098, 8.809, 20.527], [3.765, 8.828, 24.148], [4.851, 1.798, 20.489], [0.988, 0.079, 22.392], [3.707, 0.089, 22.197], [6.081, 5.208, 18.745], [6.392, 8.957, 16.624], [2.463, 3.572, 23.782], [9.008, 1.827, 24.155], [7.552, 5.252, 20.304], [0.999, 7.076, 22.383], [7.827, 4.645, 15.832], [8.971, 7.077, 22.182], [8.662, 0.063, 20.112], [0.863, 5.28, 18.974], [7.54, 8.836, 20.306], [1.324, 8.822, 24.199], [7.274, 3.53, 18.412], [9.938, 3.726, 18.567], [9.346, 1.187, 13.902], [6.019, 1.545, 16.513], [10.819, 5.687, 16.728], [8.788, -0.49, 16.612], [2.341, 5.283, 20.372], [1.95, 3.597, 18.497], [6.908, 6.794, 15.354], [8.843, 7.58, 16.109], [3.443, 6.715, 16.564], [5.402, 8.84, 12.964], [9.593, 3.733, 16.234], [3.173, 8.659, 13.278], [4.012, 8.554, 15.34], [5.784, 3.558, 15.46], [1.927, 7.041, 18.652], [5.4, 10.237, 15.299], [2.35, 8.87, 20.353], [9.46, 6.018, 12.957]]}, "run_times": ["melt and quench of 2 cells with the learned potential PET-MAD, 64 runs (162 atoms): 2,190 to 7,304 s each on 4 vCPUs (AMD EPYC, Intel Xeon).", "r²SCAN relaxation, 128 runs (162 atoms): 320 to 14,587 s each on 16 vCPUs (AMD EPYC, Intel Xeon).", "HSE06 single point, 3 runs (162 atoms): 591 to 923 s each on 16 vCPUs (AMD EPYC)."]}